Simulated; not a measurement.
{"formula": "HI2", "space_group": "C2/m", "property": "Bader charges", "method": {"name": "r²SCAN+rVV10, with Bader's analysis of the density", "program": "our DFT code", "known_error": "In our tests on over 100 crystals, our DFT code's and VASP's mean charges of an element differed by 0.01 e in the median, and by about 0.3 e at most, in perchlorates, where our DFT code's match a calculation with all the electrons."}, "notes": ["A Bader charge is not an oxidation state: in a salt it's usually smaller, and in an alloy it also counts how the atoms share the space.", "Our own script averages the atoms' charges, and gives any maximum of the density on a bond between two like atoms of a non-metal or metalloid to those atoms.", "Electrons between the atoms, as in an electride, count as an atom's unless the density has a maximum there.", "The values leave out spin–orbit coupling."], "caution": "The crystal's structure or ground state is in some doubt; see the notes after the results.", "values": {"mean_charges_e": {"H": -0.02, "I": 0.01}, "mean_basin_volumes_Å3": {"H": 8.5, "I": 47.1}}, "structure": {"cell": {"a": 5.594, "b": 11.396, "c": 6.897, "beta": 92.94}, "sites": [["H", "4i", 0.0495, 0, 1.0382], ["I", "4g", 0, 0.2873, 0], ["I", "4i", 0.2465, 0, 0.445]], "relaxed_in": "r²SCAN+rVV10", "starting_structure": "a calculated one from the Alexandria database"}, "ground_state": {"method": "r²SCAN+rVV10", "program": "our DFT code", "energy_above_hull_meV_per_atom": 83, "magnetic_order": "none"}, "notes_on_the_results": {"notes": ["The basins leave out 6% of the cell, where the density is under 0.001 electrons per bohr³.", "The remaining notes are on the crystal's structure and ground state.", "The crystal's relaxation moved far from the starting structure.", "The ground state's bands, in r²SCAN+rVV10, touch or overlap only slightly, and that functional can close a real gap."]}, "run_times": {"this_property": ["Our DFT code, r²SCAN+rVV10 single point with Bader charges (6 atoms, 432 k-points): 6 s on 16 vCPUs (AMD EPYC)."]}}